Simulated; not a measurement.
{"formula": "C6H6Li2O6", "space_group": "C2/m", "property": "phonon spectrum", "method": {"name": "harmonic phonons by finite displacements in r²SCAN+rVV10", "program": "The DFT code for the forces and phonopy 4.13 for the interpolation, with our own scripts for the force constants and sums", "known_error": "In our tests of r²SCAN on insulators without moments, the highest optical frequency at Γ, without any longitudinal shift, was typically 1.3% from the measured one (91 crystals) and the entropy at 298 K 1.2% (62), with nine in ten within about 6 and 4%, but one soft polar mode was 30% too low."}, "notes": ["The force constants are from frozen waves at 6 distinct wavevectors, on a superlattice that is at least 12 Å across.", "The LO–TO splitting is from Born charges and ε∞ found by perturbation theory with r²SCAN.", "The optical frequencies at Γ are without the shift of the longitudinal modes.", "The sums over the modes are given whether or not the crystal survives to each temperature, and leave out anharmonicity and thermal expansion.", "An instability between the calculated wavevectors could be missed, as could a weak one to a uniform strain.", "The Debye temperature is that of a Debye spectrum with the same mean frequency, and can lie far from the usual one, which rests on the sound waves.", "The dispersion's lines are in the reciprocal axes of the conventional cell, and run from Γ up to the wave that doubles the primitive cell. A point with * is interpolated, which is least sure for the lowest branches, and can make a real mode imaginary. At ζ = 0 the longitudinal modes have their shift for that direction. Only the lowest and the highest modes are listed, and … stands for the rest.", "Wavevectors q are in the reciprocal axes of the conventional cell.", "The remaining notes are on the crystal's structure and ground state.", "The gap in r²SCAN+rVV10 is typically 20 to 30% too narrow, by our tests."], "values": {"has_imaginary_modes": false, "highest_frequency_cm-1": 3567, "optical_frequencies_at_gamma_cm-1": [74, 82, 96, 103, 106, 124, 127, 130, 135, 142, 154, 156, 158, 170, 185, 195, 196, 200, 210, 217, 229, 231, 234, 239, 247, 273, 278, 346, 360, 360, 364, 369, 384, 389, 404, 410, 413, 416, 430, 438, 439, 447, 449, 462, 485, 492, 498, 501, 511, 524, 530, 532, 537, 544, 546, 592, 605, 686, 688, 690, 690, 719, 725, 745, 755, 756, 776, 779, 783, 796, 809, 831, 842, 846, 846, 857, 860, 862, 888, 911, 915, 1206, 1208, 1286, 1291, 1295, 1298, 1371, 1389, 1396, 1398, 1407, 1407, 1531, 1552, 1561, 1564, 1568, 1581, 1581, 1608, 1627, 1631, 1646, 1657, 3144, 3146, 3152, 3154, 3417, 3418, 3457, 3459, 3474, 3475, 3505, 3515], "highest_longitudinal_frequency_at_gamma_cm-1": 3567, "frequencies_at_zone_boundary_cm-1": {"q = (0, 0, 1/2)": [43, 51, 76, 90, 92, 100, 102, 125, 126, 135, 135, 136, 139, 155, 156, 164, 166, 173, 181, 195, 200, 223, 226, 228, 230, 230, 234, 242, 279, 280, 347, 358, 359, 368, 369, 392, 400, 405, 406, 412, 416, 432, 435, 435, 439, 448, 461, 488, 489, 503, 516, 518, 523, 523, 529, 532, 535, 578, 595, 621, 685, 689, 689, 694, 721, 725, 747, 756, 760, 777, 778, 790, 796, 810, 824, 843, 847, 847, 856, 860, 863, 888, 909, 918, 1206, 1208, 1284, 1290, 1299, 1301, 1371, 1387, 1395, 1396, 1407, 1411, 1532, 1553, 1561, 1574, 1578, 1581, 1604, 1610, 1610, 1644, 1659, 1662, 3144, 3146, 3152, 3154, 3417, 3418, 3460, 3462, 3474, 3475, 3511, 3513], "q = (1, 0, 0)": [51, 59, 71, 79, 81, 88, 91, 95, 101, 126, 137, 141, 147, 156, 160, 163, 168, 176, 192, 198, 202, 206, 224, 226, 226, 235, 246, 247, 265, 276, 343, 345, 361, 361, 384, 399, 402, 402, 410, 415, 418, 423, 439, 444, 450, 452, 464, 494, 495, 502, 508, 517, 519, 528, 530, 531, 535, 554, 616, 620, 685, 688, 688, 693, 716, 725, 744, 759, 762, 776, 777, 783, 796, 808, 830, 838, 845, 846, 858, 863, 869, 891, 914, 915, 1205, 1208, 1287, 1291, 1298, 1303, 1369, 1390, 1397, 1401, 1407, 1408, 1530, 1555, 1561, 1569, 1582, 1589, 1611, 1613, 1624, 1629, 1657, 1660, 3144, 3146, 3152, 3154, 3417, 3418, 3457, 3457, 3474, 3475, 3508, 3561], "q = (1, 0, 1/2)": [55, 70, 74, 77, 84, 107, 118, 120, 124, 138, 140, 140, 143, 158, 158, 163, 172, 178, 180, 197, 197, 208, 213, 217, 231, 237, 242, 245, 276, 280, 346, 359, 361, 362, 367, 377, 403, 407, 408, 418, 426, 434, 435, 446, 447, 449, 461, 487, 490, 495, 502, 515, 516, 528, 534, 534, 541, 545, 613, 638, 686, 686, 687, 688, 718, 725, 750, 757, 764, 776, 777, 790, 796, 808, 825, 839, 845, 849, 855, 863, 867, 893, 910, 917, 1205, 1209, 1291, 1293, 1298, 1302, 1371, 1387, 1399, 1399, 1406, 1410, 1535, 1557, 1561, 1564, 1582, 1586, 1600, 1608, 1615, 1635, 1653, 1678, 3144, 3146, 3152, 3154, 3416, 3418, 3455, 3466, 3474, 3475, 3513, 3555], "q = (1/2, 1/2, 0)": [67, 69, 84, 84, 87, 110, 112, 115, 115, 125, 128, 132, 147, 159, 163, 173, 188, 200, 205, 207, 209, 211, 214, 219, 224, 226, 236, 236, 248, 252, 356, 358, 360, 371, 374, 374, 398, 408, 410, 414, 419, 430, 440, 441, 451, 454, 462, 487, 493, 496, 515, 519, 526, 528, 533, 539, 555, 558, 582, 582, 686, 690, 716, 724, 732, 733, 746, 757, 760, 770, 778, 783, 803, 803, 840, 842, 847, 848, 850, 852, 878, 879, 904, 904, 1206, 1207, 1291, 1294, 1295, 1298, 1370, 1391, 1399, 1401, 1401, 1407, 1533, 1550, 1563, 1569, 1573, 1593, 1593, 1602, 1626, 1629, 1637, 1644, 3144, 3146, 3152, 3154, 3425, 3427, 3446, 3447, 3484, 3485, 3505, 3518], "q = (1/2, 1/2, 1/2)": [68, 93, 96, 103, 104, 113, 114, 120, 123, 129, 135, 137, 149, 160, 166, 168, 180, 186, 200, 212, 212, 213, 216, 218, 222, 236, 237, 239, 241, 243, 355, 359, 361, 368, 373, 383, 403, 403, 413, 414, 418, 432, 435, 436, 443, 449, 461, 483, 493, 499, 511, 519, 525, 527, 529, 543, 554, 564, 580, 583, 685, 686, 717, 724, 733, 734, 749, 756, 758, 770, 780, 790, 803, 803, 836, 842, 844, 847, 850, 852, 878, 878, 903, 904, 1206, 1208, 1290, 1295, 1297, 1300, 1371, 1388, 1396, 1400, 1402, 1411, 1536, 1538, 1567, 1570, 1591, 1591, 1595, 1604, 1605, 1641, 1642, 1646, 3144, 3146, 3152, 3154, 3425, 3426, 3446, 3448, 3484, 3485, 3505, 3518]}, "dispersion_cm-1": {"(ζ, 0, 0)": {"ζ = 0": [0, 0, 0, 74, 82, 96, 103, 107, 124, 127, 131, 135, 142, 154, 156, 158, 170, "…", 3460, 3474, 3475, 3505, 3557], "ζ = 1/2*": [25, 44, 73, 74, 81, 90, 92, 104, 109, 110, 131, 139, 148, 154, 161, "…", 3459, 3474, 3475, 3506, 3560], "ζ = 1": [51, 59, 71, 79, 81, 88, 91, 95, 101, 126, 137, 141, 147, 156, 160, "…", 3457, 3474, 3475, 3508, 3561]}, "(0, ζ, 0)": {"ζ = 0": [0, 0, 0, 74, 85, 96, 103, 106, 124, 127, 130, 135, 149, 156, 158, 158, 170, 185, "…", 3459, 3475, 3487, 3505, 3515], "ζ = 1/2*": [52, 63, 78, 83, 103, 107, 114, 114, 116, 120, 130, 139, 143, 164, 167, "…", 3447, 3485, 3485, 3504, 3519], "ζ = 1": [51, 59, 71, 79, 81, 88, 91, 95, 101, 126, 137, 141, 147, 156, 160, "…", 3457, 3474, 3475, 3508, 3561]}, "(0, 0, ζ)": {"ζ = 0": [0, 0, 0, 74, 82, 96, 103, 106, 124, 127, 130, 135, 142, 154, 156, 158, 170, "…", 3469, 3474, 3475, 3505, 3515], "ζ = 1/4*": [24, 47, 66, 83, 91, 100, 106, 119, 123, 129, 134, 135, 140, 141, 153, "…", 3466, 3474, 3475, 3508, 3515], "ζ = 1/2": [43, 51, 76, 90, 92, 100, 102, 125, 126, 135, 135, 136, 139, 155, 156, "…", 3462, 3474, 3475, 3511, 3513]}}, "density_of_states": {"bin_width_cm-1": 200, "percent_of_modes": [16, 14, 19, 11, 9, 0, 8, 8, 4, 0, 0, 0, 0, 0, 0, 3, 0, 7]}, "mean_frequency_cm-1": 944, "mean_frequency_by_element_cm-1": {"Li": 406, "H": 1657, "C": 893, "O": 462}, "debye_temperature_of_the_mean_frequency_K": 1811, "widest_gap_cm-1": 1466, "branch_groups": [{"branches": 30, "range_cm-1": [0, 284], "kinetic_energy_percent": {"O": 65, "C": 23}}, {"branches": 17, "range_cm-1": [343, 466], "kinetic_energy_percent": {"Li": 44, "O": 32, "C": 17}}, {"branches": 13, "range_cm-1": [483, 638], "kinetic_energy_percent": {"O": 33, "C": 23, "H": 23, "Li": 21}}, {"branches": 14, "range_cm-1": [684, 810], "kinetic_energy_percent": {"C": 43, "H": 37, "O": 18}}, {"branches": 8, "range_cm-1": [824, 893], "kinetic_energy_percent": {"H": 57, "C": 36}}, {"branches": 2, "range_cm-1": [903, 918], "kinetic_energy_percent": {"H": 95}}, {"branches": 2, "range_cm-1": [1205, 1209], "kinetic_energy_percent": {"H": 71, "C": 28}}, {"branches": 4, "range_cm-1": [1284, 1303], "kinetic_energy_percent": {"C": 58, "H": 32}}, {"branches": 1, "range_cm-1": [1369, 1371], "kinetic_energy_percent": {"C": 59, "O": 36}}, {"branches": 5, "range_cm-1": [1387, 1411], "kinetic_energy_percent": {"C": 81, "O": 17}}, {"branches": 12, "range_cm-1": [1530, 1678], "kinetic_energy_percent": {"C": 52, "H": 33, "O": 15}}, {"branches": 4, "range_cm-1": [3144, 3154], "kinetic_energy_percent": {"H": 92}}, {"branches": 2, "range_cm-1": [3416, 3427], "kinetic_energy_percent": {"H": 95}}, {"branches": 4, "range_cm-1": [3445, 3487], "kinetic_energy_percent": {"H": 94}}, {"branches": 2, "range_cm-1": [3504, 3567], "kinetic_energy_percent": {"H": 93}}], "zero_point_energy_meV_per_atom": 175.6, "vibrational_free_energy_meV_per_atom": {"50 K": 176, "100 K": 175, "200 K": 169, "298 K": 160, "600 K": 107, "1000 K": -5}, "vibrational_entropy_J_per_K_mol_atoms": {"50 K": 0.8, "100 K": 2.8, "200 K": 7.3, "298 K": 11.4, "600 K": 21.8, "1000 K": 31.6}, "isochoric_heat_capacity_J_per_K_mol_atoms": {"50 K": 1.7, "100 K": 4.4, "200 K": 8.8, "298 K": 12.0, "600 K": 17.5, "1000 K": 20.6}, "isochoric_specific_heat_at_298_K_J_per_g_K": 1.27, "mean_on_site_force_constant_N_per_m": {"Li": 75, "H": 248, "C": 788, "O": 461}, "rms_displacement_along_one_axis_at_298_K_Å": {"Li": 0.133, "H": 0.193, "C": 0.109, "O": 0.132}, "rms_displacement_along_one_axis_at_0_K_Å": {"Li": 0.086, "H": 0.143, "C": 0.059, "O": 0.07}, "rms_displacement_by_axis_at_298_K_Å": {"Li": {"a": 0.119, "b": 0.161, "c": 0.114}, "H": {"a": 0.172, "b": 0.208, "c": 0.198}, "C": {"a": 0.099, "b": 0.134, "c": 0.091}, "O": {"a": 0.114, "b": 0.158, "c": 0.119}}}, "structure": {"cell": {"a": 15.827, "b": 6.237, "c": 7.889, "beta": 116.31}, "sites": [["Li", "4i", 0.101, 0, 0.0493], ["Li", "4i", 0.2828, 0, 0.9333], ["H", "4i", 0.1649, 0, 0.5212], ["H", "4i", 0.4874, 0, 0.1684], ["H", "8j", 0.175, 0.3175, 0.2933], ["H", "8j", 0.2445, 0.174, 0.2476], ["C", "4i", 0.0165, 0, 0.336], ["C", "4i", 0.0832, 0, 0.6795], ["C", "4i", 0.0948, 0, 0.5143], ["C", "4i", 0.4112, 0, 0.3355], ["C", "4i", 0.4179, 0, 0.5345], ["C", "4i", 0.493, 0, 0.3106], ["O", "4i", 0.0213, 0, 0.1817], ["O", "4i", 0.1491, 0, 0.8456], ["O", "4i", 0.3287, 0, 0.2012], ["O", "4i", 0.3405, 0, 0.5454], ["O", "8j", 0.1857, 0.256, 0.1901]], "relaxed_in": "r²SCAN+rVV10", "starting_structure": "a measured one from the Crystallography Open Database"}, "ground_state": {"method": "r²SCAN+rVV10", "program": "dft", "energy_above_hull_meV_per_atom": 170, "magnetic_order": "none"}, "notes_on_the_results": {"notes": ["The zone's boundary is listed only where a wave doubles the cell. The softest mode there has 68% of its kinetic energy on O, 15% on Li and 11% on C, and moves the atoms mostly along b."]}, "run_times": {"this_property": ["r²SCAN+rVV10 single point, 306 runs: from 9 s (40 atoms, 80 k-points) to 35 s (80 atoms, 40 k-points) on 16 vCPUs, summing to 1.7 h.", "r²SCAN DFPT permittivity and Born charges with their ground state (40 atoms, 48 k-points, further k-points of its own for the field's response): 34 s on 16 vCPUs (AMD EPYC).", "phonopy, phonon spectrum and thermal properties from given force constants (40 atoms): 78 s on 4 vCPUs (Intel Xeon).", "phonopy, phonon density of states from given force constants (40 atoms): 31 s on 4 vCPUs (Intel Xeon).", "phonopy, phonon dispersion from given force constants (40 atoms): 2 s on 4 vCPUs (Intel Xeon).", "Together these used 28 vCPU-hours."]}}